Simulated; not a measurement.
{"formula": "BaAgP", "space_group": "P2_13", "property": "electric field gradients and quadrupole couplings", "method": {"name": "r²SCAN+rVV10", "program": "dft", "known_error": "In our tests on 74 crystals, 83 quadrupole couplings of various elements lay typically 10% from the measured ones, and within 25% four times in five, though small ones can be far off."}, "notes": ["The gradients are for atoms at rest. Vzz is the tensor's principal value of largest size. A coupling is the size of eQVzz/h, for the isotope's tabulated quadrupole moment Q (Stone, IAEA, INDC(NDS)-0833, 2021)."], "caution": "The crystal's structure or ground state is in some doubt; see the notes after the results.", "values": {"sites": {"Ba": {"Vzz_1e21_V_per_m2": 3.59, "asymmetry": 0.0, "Vzz_axis": "along ⟨111⟩ (towards a neighbouring P)", "isotope": "137Ba", "quadrupole_coupling_size_MHz": 20.5, "highest_NQR_line_MHz": 10.2}, "Ag": {"Vzz_1e21_V_per_m2": 23.1, "asymmetry": 0.0}, "P": {"Vzz_1e21_V_per_m2": -4.17, "asymmetry": 0.0}}}, "structure": {"cell": {"a": 6.825}, "sites": [["Ba", "4a", 0.0864, 0.0864, 0.0864], ["Ag", "4a", 0.3992, 0.3992, 0.3992], ["P", "4a", 0.8116, 0.8116, 0.8116]], "relaxed_in": "r²SCAN+rVV10", "starting_structure": "a calculated one from the Alexandria database"}, "ground_state": {"method": "r²SCAN+rVV10", "program": "dft", "energy_above_hull_meV_per_atom": 58, "magnetic_order": "none"}, "notes_on_the_results": {"notes": ["Among the atoms of Ba, Vzz lies along 4 different directions.", "The remaining notes are on the crystal's structure and ground state.", "The crystal lies 58 meV per atom above another structure of this formula, a measured one (COD 7209317) in space group P6_3/mmc.", "At its size, the gap in r²SCAN+rVV10 is typically 20 to 40% too narrow, by our tests, and can be under half the real one."]}, "run_times": {"this_property": ["r²SCAN+rVV10 single point with electric field gradients (12 atoms, 128 k-points): 27 s on 4 vCPUs (Intel Xeon)."]}}